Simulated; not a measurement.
{"formula": "Ra2SrPuO6", "space_group": "P2_1/c", "property": "magnetic ordering temperature, exchange couplings and magnons", "method": {"name": "r²SCAN+U (U = 1 eV on Pu) fit to collinear orders' energies, with a classical Monte Carlo", "program": "The DFT code and UppASD 6.0.2", "known_error": "Our tests had too few crystals with such spins to give its error."}, "notes": ["The couplings are from the energies of collinear orders, with the relaxed crystal held. 17 runs were made, in cells of up to 40 atoms. The k-meshes have 16 to 36 points.", "The Curie–Weiss temperature is much rougher than an ordering temperature, and can have the wrong sign where couplings compete.", "With the same couplings, quantum spins S would have mean-field and Curie–Weiss temperatures (S + 1)/S times as large as these classical ones.", "With a U the couplings and magnons may still be too strong. Classical spins order too low, which can hide that in the temperature.", "The remaining notes are on the crystal's structure and ground state.", "Nearly all the compounds of Ra from which the hull is built are copies of like elements' compounds, so a missing competing phase is likelier than usual.", "With spin–orbit coupling a gap in r²SCAN+U is usually too narrow, so it needn't be nearer the real one than the gap without.", "r²SCAN+U can choose the wrong magnetic order, or give one to a crystal that really has none."], "caution": "The crystal's structure or ground state is in some doubt; see the notes after the results.", "values": {"neel_temperature_K": null}, "structure": {"cell": {"a": 6.354, "b": 6.28, "c": 10.879, "beta": 125.15}, "sites": [["Ra", "4e", 0.2545, 0.0151, 0.7509], ["Sr", "2a", 0, 0, 0], ["Pu", "2d", 0.5, 0, 0.5], ["O", "4e", 0.2043, 0.0117, 0.2723], ["O", "4e", 0.2863, 0.7089, 0.0335], ["O", "4e", 0.3303, 0.2494, 0.0375]], "relaxed_in": "r²SCAN+U (U = 1 eV on Pu)", "starting_structure": "a guess, made by putting other elements into another crystal's structure, with its cell estimated from like compounds, by learned potentials and a fit to DFT's volumes"}, "ground_state": {"method": "r²SCAN+U", "program": "dft", "energy_above_hull_meV_per_atom": 0, "magnetic_order": "antiferromagnetic"}, "notes_on_the_results": {"notes": ["Because of the f moments of Pu, none of the figures below is given as a value.", "They are fitted to E = −Σ J e·e over pairs of unit vectors, so a positive J favours parallel spins. There are 6 couplings, out to 8.9 Å, which take in those of longer bonds. The fit has no separate term for one bond within that reach, at 8.93 Å, so its coupling is either missing or taken in by others. The fit misses the energies by 0.00 meV per spin, where those energies span 1.9 meV per spin. The spins are Pu 2.0 μB, by the orders' net moments. Spin–orbit coupling is left out, and the functional describes the f moments of Pu badly, so what follows may be far from the truth.", "The chief couplings in meV, each with the first atom's number of such neighbours and how their spins lie: Pu–Pu +0.09 (4 at 6.28 Å, parallel), 0.00 (2 at 6.28 Å, parallel), 0.00 (4 at 6.33 Å, opposed), +0.01 (2 at 6.35 Å, opposed), −0.28 (2 at 8.90 Å, opposed), −0.52 (2 at 8.93 Å, opposed).", "All of one atom's couplings add up to: Pu +1.97 meV. In such a sum each counts as positive where it favours this order. In the model, parallel spins lie 1.6 meV per spin above this order, with the structure held.", "In the model this order is stable against every small turn, so no spiral, canting or other order lies lower.", "In a classical Monte Carlo (UppASD) it orders at 5.7 K, against 7.6 K in mean field. The order's stiffness depends on distant couplings, which stand in for all longer ones, so the Monte Carlo's figure is rough. The Curie–Weiss temperature is −4.7 K for these classical spins.", "Magnons, by UppASD's linear spin-wave theory without anisotropy: their band is 2.3 meV wide, and long waves travel at 1.4 km/s. But the long waves depend too much on distant couplings for that to be given as a value.", "The remaining notes are on the crystal's structure and ground state.", "The ground state's moments on plutonium are the spins alone, without the orbital moments that spin–orbit coupling brings. The real moments on plutonium, and their order, may be quite different, or they may vanish.", "The ground state's band edges weren't searched for again with spin–orbit coupling, so its gap with that may be too wide."]}, "run_times": {"this_property": ["r²SCAN+U single point, 16 runs (spin-polarised): from 23 s (40 atoms, 18 k-points) to 3.5 min (40 atoms, 16 k-points) on 16 vCPUs, summing to 24 min.", "r²SCAN+U single point (20 atoms, 36 k-points, spin-polarised): 88 s on 4 vCPUs (Intel Xeon).", "UppASD, classical Heisenberg Monte Carlo temperature scan with the model's ground state and spin waves (4 spins and 32 couplings per cell, supercells of some thousands of spins): 17 s on 16 vCPUs (AMD EPYC).", "Together these used 6.6 vCPU-hours."]}}